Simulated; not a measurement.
{"formula": "TmBi2O4Br", "space_group": "P4/mmm", "property": "lattice thermal conductivity", "of": {"temperature_K": 600}, "method": {"name": "the phonons' Boltzmann equation with three-phonon, four-phonon and isotope scattering, and wave-like tunnelling between branches, on forces from r²SCAN", "program": "Our DFT code, phono3py 4.13 and FourPhonon 1.3, with our own scripts for the force constants", "known_error": "In our test of r²SCAN near 300 K on 7 crystals with such strongly damped phonons, it was typically a factor of 1.4 from the measured value, and mostly too low."}, "notes": ["The conductivity is a mean over directions, for the perfect lattice as it is at 0 K, whether or not that survives to this temperature.", "The force constants were fitted to the forces in 90 randomly displaced supercells, with Born charges found by perturbation theory in our DFT code with r²SCAN.", "The strongest bonds set the cubic forces' share, which says little of a loosely held atom.", "The carriers' medians are weighted by the heat that each mode carries, and that of the free path needn't be the product of the other two. These medians follow whichever modes still carry the heat, so more scattering can raise them.", "The carriers' speed along a direction is only its part that way, and the figures that name no direction are of the mean.", "Branches are counted from the lowest at each wavevector.", "The phonons' mesh has 1,125 wavevectors, and a listed mode's share of the heat is that of all its equivalent wavevectors together. The modes nearest Γ also stand for the longer waves that the mesh misses, so their shares, and those of the lowest frequencies, depend on the mesh.", "Tunnelling between branches is in the conductivity, and is left out of the shares of the heat and of the medians.", "The grains' walls are taken to scatter every phonon. The values by axis within one grain have the bulk crystal's tunnelling.", "The 4f levels of Tm, which scatter phonons and hold heat in a real crystal, are left out.", "Wavevectors q are in the reciprocal axes of the conventional cell.", "The vibrations are calculated without spin–orbit coupling, which can shift them with such heavy atoms.", "Our tests of these vibrations against measurement had no crystal with a partly filled 4f shell in the core.", "The remaining notes are on the crystal's structure and ground state.", "Tm is calculated as trivalent, with its 4f electrons held in the core, so their moment and levels are left out. Its PAW file is pslibrary's, regenerated with an added f projector that was set by agreement with VASP.", "Tm's empty 4f level may really lie below the conduction band, and narrow the gap.", "The gap in r²SCAN is typically 20 to 30% too narrow, by our tests.", "With spin–orbit coupling a gap in r²SCAN is usually too narrow, so it needn't be nearer the real one than the gap without.", "The ground state's values with spin–orbit coupling are our DFT code's without it, plus the changes that VASP finds in r²SCAN, since our DFT code can't add it with our PAW files that hold 4f electrons in the core."], "caution": "Some of these results are doubtful; see the notes after them.", "values": {"conductivity_W_per_m_K": 3.1, "conductivity_by_axis_W_per_m_K": {"a": 4.2, "b": 4.2, "c": 0.75}, "isotopically_pure_conductivity_W_per_m_K": 3.1, "conductivity_in_100_nm_grains_W_per_m_K": 2.6, "conductivity_by_axis_within_one_100_nm_grain_W_per_m_K": {"a": 3.5, "b": 3.5, "c": 0.59}, "frequency_below_which_heat_is_carried_in_100_nm_grains_cm-1": {"50%": 62, "90%": 335}, "percent_of_heat_by_the_lowest_three_branches_in_100_nm_grains": 58, "lattice_thermal_diffusivity_mm2_per_s": 1.3, "isochoric_heat_capacity_MJ_per_m3_K": 2.32, "heat_carriers": {"median_free_path_nm": 14, "median_speed_km_per_s": 2.1, "median_lifetime_ps": 6.6, "percent_of_heat_capacity_that_carries_half_the_heat": 2.1}, "heat_carriers_along_the_best_direction": {"median_speed_km_per_s": 2.0, "median_lifetime_ps": 6.6, "percent_of_heat_capacity_that_carries_half_the_heat": 1.4}, "heat_carriers_along_the_worst_direction": {"median_speed_km_per_s": 1.4, "median_lifetime_ps": 16, "percent_of_heat_capacity_that_carries_half_the_heat": 0.13}, "frequency_below_which_heat_is_carried_cm-1": {"50%": 58, "90%": 323}, "percent_of_heat_by_frequency_cm-1": {"0 to 50": 46, "50 to 100": 30, "100 to 150": 7, "150 to 200": 1, "200 to 250": 1, "250 to 300": 3, "300 to 350": 6, "350 to 400": 3, "over 400": 4}, "percent_of_heat_by_branch": {"1": 18, "2": 27, "3": 20, "4": 3, "5": 3, "6": 2, "7 to 24": 26}, "modes_that_carry_the_most_heat": [{"branch": 2, "at": "q = (1/15, 0, 0)", "equivalent_wavevectors": 4, "frequency_cm-1": 18, "speed_km_per_s": 3.0, "lifetime_ps": 57, "percent_of_heat": 3.5}, {"branch": 3, "at": "q = (1/15, 0, 0)", "equivalent_wavevectors": 4, "frequency_cm-1": 26, "speed_km_per_s": 4.4, "lifetime_ps": 21, "percent_of_heat": 2.6}, {"branch": 3, "at": "q = (1/15, 1/15, 1/5)", "equivalent_wavevectors": 8, "frequency_cm-1": 42, "speed_km_per_s": 4.1, "lifetime_ps": 13, "percent_of_heat": 2.5}, {"branch": 1, "at": "q = (1/15, 0, 1/5)", "equivalent_wavevectors": 8, "frequency_cm-1": 20, "speed_km_per_s": 2.0, "lifetime_ps": 41, "percent_of_heat": 2.2}, {"branch": 2, "at": "q = (2/15, 1/15, 1/5)", "equivalent_wavevectors": 16, "frequency_cm-1": 33, "speed_km_per_s": 2.6, "lifetime_ps": 17, "percent_of_heat": 2.1}, {"branch": 3, "at": "q = (1/15, 1/15, 0)", "equivalent_wavevectors": 4, "frequency_cm-1": 40, "speed_km_per_s": 4.6, "lifetime_ps": 16, "percent_of_heat": 1.9}, {"branch": 3, "at": "q = (1/15, 0, 1/5)", "equivalent_wavevectors": 8, "frequency_cm-1": 31, "speed_km_per_s": 3.4, "lifetime_ps": 13, "percent_of_heat": 1.9}, {"branch": 2, "at": "q = (2/15, 1/15, 0)", "equivalent_wavevectors": 8, "frequency_cm-1": 31, "speed_km_per_s": 2.8, "lifetime_ps": 22, "percent_of_heat": 1.6}], "heat_capacity_weighted_anharmonic_linewidth_percent_of_frequency": 6.7, "cubic_forces_at_classical_thermal_displacements_percent_of_harmonic": 21, "four_phonon_percent_of_heat_carrying_phonons_scattering": 15, "tunnelling_percent_of_conductivity": 11}, "structure": {"cell": {"a": 3.848, "c": 9.235}, "sites": [["Tm", "1a", 0, 0, 0], ["Bi", "2h", 0.5, 0.5, 0.2661], ["O", "4i", 0, 0.5, 0.1452], ["Br", "1b", 0, 0, 0.5]], "relaxed_in": "r²SCAN", "starting_structure": "a measured one from the Crystallography Open Database"}, "ground_state": {"method": "r²SCAN", "program": "our DFT code", "energy_above_hull_meV_per_atom": 0, "magnetic_order_without_4f_moments": "none"}, "notes_on_the_results": {"notes": ["The conductivity would be 23% higher without four-phonon scattering, and unchanged in the relaxation-time approximation.", "Our own correction for the longest sound waves, which phono3py's mesh samples poorly, gives 7% of the conductivity.", "Tunnelling isn't calculated again for the mean values without four-phonon scattering, with one isotope of each element and in grains, but is held at 0.33 W/(m K).", "By the fitted force constants, the lowest optical mode at Γ is 59 cm⁻¹, moving the atoms mostly perpendicular to c, with 95% of its kinetic energy on Bi; and the lowest mode of the waves that double the cell, at Z, is 24 cm⁻¹, moving the atoms mostly perpendicular to c, with 66% of its kinetic energy on Bi and 25% on Tm. Under 40 cm⁻¹ the fit can be off by tens of cm⁻¹, and can hide a weak instability.", "At 600 K its phonons are strongly damped. Heat then also shifts their frequencies, which is left out, and can change the value by a third or more.", "A separate calculation of its harmonic spectrum, by frozen waves, found no imaginary mode at its own wavevectors.", "The remaining notes are on the crystal's structure and ground state.", "The ground state's band edges weren't searched for again with spin–orbit coupling, so its gap with that may be too wide."]}, "run_times": {"this_property": ["Drawing of randomly displaced supercells: 1 s on 4 vCPUs (AMD EPYC).", "Our DFT code, r²SCAN single point, 80 runs: from 14 s (24 atoms, 12 k-points) to 38 s (40 atoms, 10 k-points) on 4 vCPUs (AMD EPYC), summing to 35 min.", "Our DFT code, r²SCAN single point, 14 runs: from 12 s (32 atoms, 18 k-points) to 29 s (40 atoms, 3×3×3 k-mesh) on 16 vCPUs (AMD EPYC), summing to 3.9 min.", "Our DFT code, r²SCAN DFPT permittivity and Born charges with their ground state (8 atoms, 100 k-points, 400-point k-mesh for the field's response in a reduced basis, 1,176-point k-mesh for the sum of the electric susceptibility): 2.0 min on 4 vCPUs (AMD EPYC).", "phono3py and FourPhonon, phonon Boltzmann transport with three-phonon scattering and randomly sampled four-phonon processes, after a fit of force constants to given forces (8 atoms, 1,125 three-phonon q-points): 4.6 min on 16 vCPUs (AMD EPYC).", "Together these used 4.7 vCPU-hours."]}}